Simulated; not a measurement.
{"material": "amorphous SiO₂/largely crystalline HfO₂ with an oxide layer of Zr, at 3.6×10¹⁴ cations/cm²", "family": "thinner and thicker dipole layers between amorphous silica and largely crystalline hafnia", "design": {"dopant": "Zr", "codopant": null, "share": 50, "cations": 4}, "added_cations_1e14_per_cm2": {"Zr": 3.63}, "method": "Learned potentials made this structure. NEP89 quenched the two films, and PET-MAD relaxed them, and then, with every mass set to 25 u, melted the middle of the stack at 5000 K, held it at 3200 K for 4.5 ps, cooled it to 1400 K in 9 ps and then to 100 K, and relaxed it. r²SCAN at 500 eV (PAW, Γ point, dipole correction) then relaxed it for up to 12 steps, towards 0.12 eV/Å. Atoms tagged 0 stayed where the potentials put them, and those tagged 2 moved as one body. The undoped stacks' and crystalline oxides' values were calculated beforehand in the DFT code, with the same PAW files. A threshold shift is the vacuum step of a blank, which is the same stack with a layer of HfO₂, less this stack's. The blank's layer has as many cations as this one. What HSE06 adds to the blank is taken from a blank with eight. No cell was tested for whether bonds still join the silica to the hafnia.", "check_against_measurements": "At this dose the method failed its check. With La, Al and Y, mean shifts from the blank were 0.165 V off, where predicting no shift gives 0.166, though the three came out in the measured order. From the stack with no layer, which wasn't the check's zero, they were 0.05 V off. The measured values were interpolated or scaled from other doses, and the other elements and quantities are unchecked at this one. No measured shift was compared for Zr.", "limits": "There is no silicon channel, gate metal or fixed charge, and the layer was put at the interface by hand. The potentials have no explicit long-range electrostatics. PET-MAD's energies favour large dipoles more than r²SCAN's do, so it probably exaggerates differences between layers. The slab's free faces can set its gap. The melt's height is fixed by an assumed volume for each oxide, which the added thickness mostly repeats.", "note": "This is one small glass. Its step scatters from glass to glass by 0.6 to 1.2 V, depending on the layer, so only the mean of many is a prediction. A state's shares are as the DFT code divides it among the atoms, and another division would give other shares.", "zero_of_the_shifts": "The blank only adds HfO₂ to HfO₂, which should shift nothing, yet its vacuum step lies 0.21 ± 0.05 V from that of the stack with no layer, for an unknown cause. So the zero of these shifts is unsure by about that much, and those from the blank were mostly more negative than the measured ones. This layer's mean shift is negative from the blank and positive from the stack with no layer, so the calculation doesn't show which way it moves a threshold.", "threshold_shift_of_all_cells_V": {"mean": -0.005, "standard_error": 0.066, "cells": 126, "mean_from_the_stack_with_no_layer": 0.207}, "r2SCAN": {"vacuum_step_hafnia_less_silica_eV": -1.309, "slab_gap_eV": 3.555, "highest_filled_state_shares": {"O": 0.94, "Si": 0.0, "Hf": 0.06, "Zr": 0.0}, "lowest_empty_state_shares": {"O": 0.31, "Si": 0.02, "Hf": 0.14, "Zr": 0.53}, "threshold_shift_V": 0.137, "largest_force_left_eV_per_angstrom": 0.076, "dopants": {"Zr": {"effective_coordination_number": 4.75, "oxygen_bond_angstrom": 2.052, "share_of_its_oxygens_on_Si": 0.6, "share_of_its_oxygens_on_Hf": 0.6}}, "Si_O_Si_bridges": 38, "oxygens_on_one_Si": 20, "O_O_bonds": 0}, "structure_from_the_learned_potentials": {"cell_angstrom": [10.5, 10.5, 28.0], "elements": "O Si O Si O O O Si O O Si Si O O Si Si O Si O Si O O O O O O Si O O Si Si O Si O O O O O O O O O Si O Si Si Si Si O O O O O O O O Si Si O O O O Si Si O O Si O O O O Si O O Hf O Hf O O O O O O O Hf Hf O Hf O O O O O O O O O O O Hf O Hf O O O Hf Hf O Hf O Hf O O O O Hf O O O O O Hf Hf Hf O Hf O Hf O O O O O Hf Hf O Hf Hf Hf O Hf O Hf O O Zr Zr O O Zr O O O O Zr O", "tags": "100110101110011100010110001110011100100000011001011110001000101100111110121121111111111222122111222222212111222122212121222111112221211222211122111111111111", "positions_angstrom": [[4.709, 0.126, 11.586], [8.084, 5.656, 6.692], [2.458, 1.23, 7.889], [0.548, 4.478, 13.199], [4.603, 6.345, 9.96], [4.621, 7.228, 5.597], [2.254, 3.172, 9.954], [8.967, 0.831, 7.277], [3.563, 7.561, 12.664], [6.52, 8.37, 10.912], [2.712, 3.532, 11.456], [7.81, 8.662, 6.894], [7.625, 8.585, 8.527], [8.262, 6.527, 10.755], [2.52, 6.491, 12.051], [6.793, 9.401, 9.682], [8.011, 5.58, 8.321], [2.859, 3.557, 5.859], [8.404, 7.239, 6.365], [8.538, 3.84, 11.545], [5.014, 1.647, 7.335], [7.314, 5.478, 16.703], [1.444, 3.35, 12.471], [6.356, 9.006, 6.262], [0.539, 3.223, 8.057], [4.599, 8.04, 8.061], [5.212, 1.671, 11.45], [9.336, 4.289, 10.187], [4.584, 2.126, 15.185], [5.016, 5.669, 6.011], [3.93, 6.607, 8.487], [7.697, 0.126, 10.356], [1.238, 7.387, 9.31], [3.248, 5.062, 11.698], [9.648, 1.973, 6.328], [4.716, 5.544, 7.589], [8.58, 2.238, 11.704], [10.43, 6.488, 9.045], [6.643, 5.344, 5.927], [5.637, 10.237, 8.85], [2.336, 6.854, 8.245], [2.965, 3.714, 7.471], [6.07, 1.26, 8.482], [6.171, 2.026, 12.696], [3.456, 7.311, 15.58], [10.417, 3.417, 6.538], [4.815, 8.59, 6.531], [7.693, 10.368, 14.208], [9.85, 0.458, 8.571], [10.346, 0.514, 10.972], [8.535, 10.152, 12.74], [3.662, 0.223, 16.766], [1.818, 7.173, 10.779], [3.967, 4.629, 5.264], [7.546, 1.38, 7.835], [0.984, 8.976, 9.136], [8.788, 0.691, 11.436], [3.644, 0.997, 6.746], [3.87, 9.921, 6.316], [9.304, 4.615, 6.308], [3.911, 2.577, 11.791], [1.226, 3.705, 5.556], [9.071, 5.751, 9.536], [3.351, 1.14, 15.434], [8.76, 9.914, 6.489], [3.258, 1.998, 5.5], [10.298, 9.894, 9.758], [3.402, 7.688, 17.173], [5.773, 2.046, 9.917], [9.882, 7.745, 16.796], [1.215, 5.954, 12.909], [2.073, 2.758, 8.423], [9.488, 4.396, 12.769], [3.161, 9.175, 20.914], [0.104, 6.62, 15.269], [8.287, 2.498, 19.085], [1.408, 8.061, 21.199], [4.326, 5.961, 15.316], [1.369, 7.299, 19.077], [1.468, 0.119, 18.64], [8.402, 5.248, 18.986], [5.026, 5.316, 18.607], [6.585, 10.353, 17.205], [4.788, 10.5, 18.974], [3.14, 1.196, 18.626], [8.498, 7.989, 12.218], [2.372, 5.039, 17.539], [10.159, 0.148, 22.302], [8.408, 4.245, 22.728], [4.907, 4.245, 22.736], [6.468, 7.772, 16.945], [8.41, 1.44, 22.677], [1.411, 9.499, 22.726], [4.994, 7.848, 19.097], [9.514, 8.741, 10.657], [1.529, 2.702, 18.91], [10.158, 9.175, 20.913], [8.408, 9.497, 22.728], [4.908, 6.688, 22.678], [3.16, 5.395, 22.304], [10.156, 1.398, 20.718], [3.161, 0.144, 22.305], [1.406, 6.689, 22.671], [9.013, 10.464, 18.143], [1.405, 1.441, 22.675], [8.218, 9.031, 17.126], [10.363, 1.247, 18.654], [8.335, 9.247, 15.148], [6.659, 0.146, 22.304], [3.161, 3.925, 20.913], [8.407, 2.81, 21.202], [8.381, 7.858, 18.967], [6.655, 3.926, 20.915], [3.16, 1.398, 20.722], [4.909, 9.496, 22.732], [8.416, 3.869, 17.5], [6.653, 6.649, 20.722], [3.11, 0.205, 14.136], [6.656, 9.177, 20.912], [4.83, 2.513, 19.012], [10.158, 6.648, 20.718], [8.407, 8.061, 21.202], [6.657, 5.394, 22.306], [3.312, 6.34, 18.673], [6.881, 2.695, 16.892], [10.035, 6.64, 18.583], [1.913, 7.301, 15.127], [6.374, 2.579, 14.616], [1.412, 4.247, 22.728], [3.16, 6.648, 20.721], [4.912, 1.439, 22.68], [7.944, 1.354, 14.706], [8.41, 6.686, 22.672], [4.924, 9.169, 17.461], [6.637, 6.383, 18.569], [10.16, 3.923, 20.913], [4.909, 8.058, 21.203], [1.41, 2.81, 21.201], [10.16, 5.395, 22.301], [2.17, 2.08, 16.053], [6.459, 1.459, 18.518], [6.63, 4.497, 14.375], [4.908, 2.808, 21.205], [6.657, 1.4, 20.72], [10.187, 5.24, 17.043], [6.283, 6.246, 15.089], [1.229, 3.678, 16.8], [4.481, 8.496, 15.137], [7.024, 4.447, 11.482], [6.15, 6.234, 11.223], [10.01, 2.602, 17.125], [6.176, 9.973, 13.858], [0.584, 4.527, 14.837], [9.515, 7.227, 13.727], [4.373, 9.475, 13.2], [6.731, 6.994, 13.074]]}, "structure_after_r2SCAN": {"cell_angstrom": [10.5, 10.5, 28.0], "elements": "O Si O Si O O O Si O O Si Si O O Si Si O Si O Si O O O O O O Si O O Si Si O Si O O O O O O O O O Si O Si Si Si Si O O O O O O O O Si Si O O O O Si Si O O Si O O O O Si O O Hf O Hf O O O O O O O Hf Hf O Hf O O O O O O O O O O O Hf O Hf O O O Hf Hf O Hf O Hf O O O O Hf O O O O O Hf Hf Hf O Hf O Hf O O O O O Hf Hf O Hf Hf Hf O Hf O Hf O O Zr Zr O O Zr O O O O Zr O", "tags": "100110101110011100010110001110011100100000011001011110001000101100111110121121111111111222122111222222212111222122212121222111112221211222211122111111111111", "positions_angstrom": [[4.66, 0.101, 11.477], [8.084, 5.656, 6.692], [2.458, 1.23, 7.889], [0.491, 4.454, 13.123], [4.56, 6.345, 9.965], [4.621, 7.228, 5.597], [2.254, 3.135, 9.952], [8.967, 0.831, 7.277], [3.55, 7.497, 12.627], [6.5, 8.37, 10.888], [2.682, 3.482, 11.46], [7.81, 8.662, 6.894], [7.625, 8.585, 8.527], [8.248, 6.534, 10.746], [2.499, 6.443, 12.003], [6.787, 9.403, 9.668], [8.011, 5.58, 8.321], [2.859, 3.557, 5.859], [8.404, 7.239, 6.365], [8.513, 3.838, 11.483], [5.014, 1.647, 7.335], [7.111, 5.446, 16.551], [1.381, 3.303, 12.431], [6.356, 9.006, 6.262], [0.539, 3.223, 8.057], [4.599, 8.04, 8.061], [5.169, 1.646, 11.396], [9.354, 4.302, 10.16], [4.393, 2.119, 14.98], [5.016, 5.669, 6.011], [3.93, 6.607, 8.487], [7.686, 0.138, 10.31], [1.237, 7.39, 9.297], [3.221, 5.01, 11.673], [9.648, 1.973, 6.328], [4.716, 5.544, 7.589], [8.575, 2.246, 11.635], [10.43, 6.488, 9.045], [6.643, 5.344, 5.927], [5.637, 10.237, 8.85], [2.336, 6.854, 8.245], [2.965, 3.714, 7.471], [6.07, 1.26, 8.482], [6.172, 1.988, 12.598], [3.271, 7.341, 15.4], [10.417, 3.417, 6.538], [4.815, 8.59, 6.531], [7.566, 10.405, 14.122], [9.85, 0.458, 8.571], [10.338, 0.502, 10.97], [8.45, 10.188, 12.686], [3.49, 0.217, 16.577], [1.833, 7.187, 10.755], [3.967, 4.629, 5.264], [7.546, 1.38, 7.835], [0.984, 8.976, 9.136], [8.77, 0.701, 11.39], [3.644, 0.997, 6.746], [3.87, 9.921, 6.316], [9.304, 4.615, 6.308], [3.866, 2.519, 11.815], [1.226, 3.705, 5.556], [9.067, 5.768, 9.536], [3.164, 1.132, 15.251], [8.76, 9.914, 6.489], [3.258, 1.998, 5.5], [10.294, 9.888, 9.755], [3.178, 7.714, 16.992], [5.73, 2.063, 9.885], [9.687, 7.709, 16.656], [1.151, 5.912, 12.79], [2.073, 2.758, 8.423], [9.419, 4.382, 12.739], [2.918, 9.154, 20.73], [-0.015, 6.594, 15.176], [8.062, 2.462, 18.908], [1.165, 8.04, 21.015], [4.116, 5.978, 15.164], [1.127, 7.299, 18.901], [1.249, 0.124, 18.454], [8.163, 5.208, 18.843], [4.773, 5.317, 18.409], [6.406, 10.323, 17.067], [4.554, 10.49, 18.794], [2.921, 1.182, 18.429], [8.431, 8.034, 12.189], [2.109, 5.112, 17.33], [9.916, 0.126, 22.118], [8.164, 4.224, 22.544], [4.663, 4.224, 22.552], [6.27, 7.741, 16.77], [8.167, 1.418, 22.493], [1.168, 9.478, 22.542], [4.772, 7.839, 18.912], [9.491, 8.744, 10.64], [1.3, 2.709, 18.727], [9.915, 9.154, 20.729], [8.164, 9.476, 22.544], [4.665, 6.667, 22.494], [2.917, 5.374, 22.12], [9.912, 1.377, 20.533], [2.918, 0.123, 22.121], [1.162, 6.668, 22.487], [8.826, 10.404, 18.002], [1.161, 1.42, 22.49], [8.023, 8.987, 16.975], [10.129, 1.225, 18.472], [8.185, 9.223, 15.004], [6.416, 0.124, 22.12], [2.918, 3.904, 20.729], [8.164, 2.788, 21.018], [8.144, 7.822, 18.797], [6.412, 3.905, 20.731], [2.917, 1.377, 20.538], [4.666, 9.475, 22.547], [8.207, 3.85, 17.349], [6.41, 6.628, 20.538], [2.942, 0.183, 13.959], [6.413, 9.156, 20.728], [4.597, 2.504, 18.826], [9.915, 6.626, 20.534], [8.164, 8.039, 21.018], [6.414, 5.373, 22.122], [3.073, 6.368, 18.486], [6.654, 2.685, 16.733], [9.802, 6.604, 18.421], [1.737, 7.384, 14.931], [6.212, 2.567, 14.523], [1.168, 4.226, 22.544], [2.917, 6.627, 20.536], [4.669, 1.418, 22.496], [7.829, 1.372, 14.661], [8.167, 6.665, 22.488], [4.73, 9.158, 17.275], [6.397, 6.348, 18.405], [9.916, 3.902, 20.729], [4.665, 8.037, 21.019], [1.167, 2.788, 21.017], [9.916, 5.374, 22.117], [1.994, 2.065, 15.909], [6.225, 1.445, 18.35], [6.38, 4.486, 14.211], [4.664, 2.787, 21.021], [6.414, 1.379, 20.536], [9.953, 5.19, 16.901], [6.087, 6.237, 14.957], [1.034, 3.639, 16.692], [4.338, 8.518, 15.019], [6.996, 4.427, 11.382], [6.13, 6.214, 11.193], [9.787, 2.574, 16.946], [6.042, 10.031, 13.786], [0.526, 4.521, 14.751], [9.431, 7.196, 13.65], [4.266, 9.471, 13.079], [6.664, 7.003, 13.021]]}, "run_times": ["melt and quench of 2 cells with the learned potential PET-MAD, 64 runs (156 atoms): 1,876 to 5,556 s each on 4 vCPUs (AMD EPYC, Intel Xeon).", "r²SCAN relaxation, 128 runs (156 atoms): 100 to 693 s each on 16 vCPUs (AMD EPYC, Intel Xeon).", "HSE06 single point, 4 runs (156 atoms): 367 to 879 s each on 16 vCPUs (AMD EPYC, Intel Xeon)."]}